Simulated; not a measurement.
{"formula": "FrFe2Br8", "space_group": "C2/m", "property": "band gap", "method": {"name": "HSE06, without phonons or spin–orbit coupling", "program": "dft", "known_error": "In our tests HSE06 left no gap in two magnets that are measured to have one of about 1 eV or more."}, "notes": ["The calculation keeps the crystal's symmetry, so it could miss a gap that needs orbitals or charges to order, or atoms to pair.", "The remaining notes are on the crystal's structure and ground state.", "Nearly all the compounds of Fr from which the hull is built are copies of like elements' compounds, so a missing competing phase is likelier than usual.", "r²SCAN+U+rVV10 can choose the wrong magnetic order, or give one to a crystal that really has none."], "caution": "The crystal's structure or ground state is in some doubt; see the notes after the results.", "structure": {"cell": {"a": 13.726, "b": 6.685, "c": 9.289, "beta": 112.19}, "sites": [["Fr", "2a", 0, 0, 0], ["Fe", "4i", 0.1989, 0, 0.6694], ["Br", "4i", 0.182, 0, 0.4117], ["Br", "4i", 0.3751, 0, 0.8411], ["Br", "8j", 0.1061, 0.2634, 0.7281]], "relaxed_in": "r²SCAN+U+rVV10 (U = 2.5 eV on Fe)", "starting_structure": "a guess, made by putting other elements into another crystal's structure, with its cell estimated from like compounds, by learned potentials and a fit to DFT's volumes"}, "values": {"band_gap_eV": 0.0, "sizes_of_the_largest_moments_within_atomic_spheres_μB": {"Fe": 3.88, "Br": 0.15}}, "ground_state": {"method": "r²SCAN+U+rVV10", "program": "dft", "energy_above_hull_meV_per_atom": 98, "band_gap_eV": 0.0, "band_gap_with_spin_orbit_eV": 0.0, "magnetic_order": "antiferromagnetic"}, "notes_on_the_results": {"notes": ["The remaining notes are on the crystal's structure and ground state.", "The crystal's relaxation moved far from the starting structure.", "The ground state's Fermi level lies about 0.6 eV below a gap of about 1.2 eV, with 2 holes between them for every 22 atoms.", "The crystal comes out as a metal with its U, which suits insulators: a U favours moments, and an order of charges or orbitals that would open a gap can be missed.", "Spin–orbit coupling takes the ground state's density of states at the Fermi level from 0.12 to 0.15 per eV per atom."]}, "run_times": {"this_property": ["HSE06 single point with band energies, 2 runs (22 atoms, 9 k-points, bands at 3 k-points, spin-polarised): 47 to 48 s each on 32 vCPUs (Intel Xeon).", "PBEsol+U single point, 2 runs (22 atoms, 9 k-points, spin-polarised): 63 to 69 s each on 4 vCPUs (Intel Xeon).", "PBEsol+U search for the lowest filling of the orbitals (22 atoms, 9 k-points, spin-polarised, light settings): 35 s on 4 vCPUs (Intel Xeon).", "Together these used 62 vCPU-minutes."]}}